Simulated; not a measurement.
{"formula": "SrZnOTe", "space_group": "Cmc2_1", "property": "relaxed structure and formation energy", "method": {"name": "r²SCAN", "program": "dft", "known_error": "On compounds other than oxides and halides in our tests, it missed measured formation enthalpies by 0.06 eV per atom and volumes by 1.6% on average. Its competing phases and elements may have used any of our builds. Put on one zero, their energies agreed within 0.13 meV per atom in nine of ten, but about one magnetic run in fifty ended in another state."}, "notes": ["A learned potential took the relaxation's first steps, and DFT finished it. No distortion of lower symmetry was looked for, except any that an order of spins or orbitals brings, so the crystal may be unstable against one.", "The values with spin–orbit coupling rest on a further run, with no atom moved. All the others leave it out.", "The hull is built from a list of measured and predicted phases of these elements, in the same method. Most of those were relaxed by a learned potential and then loosely by DFT, which in a few left the potential's cell as it was.", "The gap of an oxide of Zn, Cd, In or tetravalent Sn in r²SCAN is often half the real one.", "With spin–orbit coupling a gap in r²SCAN is usually too narrow, so it needn't be nearer the real one than the gap without."], "structure": {"cell": {"a": 4.29, "b": 13.762, "c": 6.432}, "sites": [["Sr", "4a", 0, 0.1395, 0], ["Zn", "4a", 0, 0.4486, 0.129], ["O", "4a", 0, 0.4419, 0.4362], ["Te", "4a", 0, 0.1567, 0.5026]], "relaxed_in": "r²SCAN", "before_relaxation": {"source": "a calculated one from the Open Quantum Materials Database", "space_group": "Cmc2_1", "cell": {"a": 4.254, "b": 14.033, "c": 6.45}, "sites": [["Sr", "4a", 0, 0.1433, 0], ["Zn", "4a", 0, 0.4487, 0.1276], ["O", "4a", 0, 0.4402, 0.4395], ["Te", "4a", 0, 0.1578, 0.5016]]}}, "values": {"formation_energy_eV_per_atom": -1.792, "energy_above_hull_meV_per_atom": 47, "cohesive_energy_eV_per_atom": 3.89, "band_gap_eV": 2.42, "gap_is_direct": true, "least_direct_gap_eV": 2.42, "density_g_per_cm3": 5.19, "volume_Å3_per_atom": 23.74, "magnetic_order": "none", "formation_energy_with_spin_orbit_eV_per_atom": -1.787, "band_gap_with_spin_orbit_eV": 2.29, "least_direct_gap_with_spin_orbit_eV": 2.29, "dimensions_of_bonding": 3, "is_polar": true, "nearest_neighbours_Å": {"Zn–O": 1.95, "Sr–O": 2.45, "Zn–Te": 2.71}, "neighbours": {"Sr": "2 O at 2.45 Å (122° apart), 4 Te (1 at 3.21, 1 at 3.24 and 2 at 3.53 Å) and 4 Zn (2 at 3.43 and 2 at 3.49 Å) [SrO₂Te₄ octahedron, uneven bonds, angles 75 to 122°; 1 more Te at 4.08 Å]", "Zn": "2 O at 1.95 and 1.98 Å (132° apart) and 2 Te at 2.71 Å [ZnO₂Te₂ tetrahedron, angles 103 to 132°]", "O": "2 Zn at 1.95 and 1.98 Å (127° apart) and 2 Sr at 2.45 Å", "Te": "2 Zn at 2.71 Å (104° apart) and 4 Sr (1 at 3.21, 1 at 3.24 and 2 at 3.53 Å)"}, "shortest_distances_of_other_pairs_Å": {"Zn–Zn": 3.51}, "lowest_mixture_of_other_formulas": [{"formula": "ZnO", "space_group": "P6_3mc", "share_of_atoms": 0.5, "formation_energy_eV_per_atom": -1.636, "structure_is_from": "the Materials Project"}, {"formula": "SrTe", "space_group": "Fm-3m", "share_of_atoms": 0.5, "formation_energy_eV_per_atom": -2.041, "structure_is_from": "the Materials Project"}], "energy_above_that_mixture_meV_per_atom": 47}, "notes_on_the_results": {"notes": ["Through its 2 O and 4 Te, Sr shares edges with 6 Sr and 3 Zn, and corners with 2 Sr (Sr–Te–Sr 172°) and 6 Zn. Through its 2 O and 2 Te, Zn shares edges with 3 Sr, and corners with 6 Sr and 4 Zn (Zn–O/Te–Zn 104 to 127°).", "The formation energy is relative to fcc Sr (ferromagnetic in r²SCAN, unlike the real metal; the moments lower that metal by about 8 meV per Sr atom), hcp Zn, O₂ molecules and trigonal Te.", "Another structure of this formula, one from OQMD in space group P6_3mc, lies 35 meV per atom below the crystal. That structure has a formation energy of −1.826 eV per atom and 23.4 Å³ per atom, and is listed with 8 atoms in its primitive cell. On its own mesh of k-points, that structure's gap is 2.5 eV in r²SCAN.", "No moments survive from a start with parallel spins.", "The band gap is direct, at Γ."]}, "run_times": {"relaxation_and_ground_state": ["The learned potential PET-MAD, first guess at the structure, which DFT may not use (8 atoms): 11 s on 4 vCPUs (Intel Xeon).", "r²SCAN single point, 3 runs (8 atoms): from 6 s (45 k-points) to 20 s (192 k-points) on 4 vCPUs (AMD EPYC), summing to 39 s.", "r²SCAN relaxation (8 atoms, 48 k-points, 4 steps): 14 s on 4 vCPUs (AMD EPYC).", "r²SCAN single point with band energies, 2 runs (8 atoms, 48 k-points): 11 s (bands at 4 k-points) and 26 s (bands at 82 k-points) on 4 vCPUs (AMD EPYC).", "r²SCAN+SOC single point with band energies (8 atoms, 45 k-points, bands at 11 k-points): 20 s on 4 vCPUs (AMD EPYC).", "r²SCAN+SOC single point with band energies (8 atoms, 45 k-points, with a search for the band edges over many further k-points): 13 s on 16 vCPUs (AMD EPYC).", "Together these used 12 vCPU-minutes."]}}